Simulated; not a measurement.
{"formula": "Pb", "space_group": "P6_3/mmc", "property": "electric field gradients and quadrupole couplings", "method": {"name": "r²SCAN", "program": "dft", "known_error": "In our tests on 74 crystals, 83 quadrupole couplings of various elements lay typically 10% from the measured ones, and within 25% four times in five, though small ones can be far off."}, "notes": ["Spin–orbit coupling is left out, which can move the gradients at and beside Pb. In our tests it moved some heavy elements' by next to nothing, and Bi's in Bi₂Se₃ by over half."], "caution": "Some of these results are doubtful; see the notes after them.", "structure": {"cell": {"a": 3.514, "c": 5.785}, "sites": [["Pb", "2c", "1/3", "2/3", 0.25]], "relaxed_in": "r²SCAN", "starting_structure": "a calculated one from the Materials Project"}, "values": {"sites": null}, "ground_state": {"method": "r²SCAN", "program": "dft", "energy_above_hull_meV_per_atom": 16, "magnetic_order": "none"}, "notes_on_the_results": {"notes": ["The gradients are for atoms at rest. Vzz is the tensor's principal value of largest size, in 10²¹ V/m², and η its asymmetry. None is given as a value, since a gradient at Pb didn't settle.", "The gradient at Pb didn't settle, since its Vzz of about −2.53 changes by 1.36 on a coarser mesh of k-points.", "The remaining notes are on the crystal's structure and ground state.", "The crystal lies 16 meV per atom above another structure of this formula, a measured one (COD 1531228) in space group Fm-3m.", "Spin–orbit coupling takes the ground state's density of states at the Fermi level from 0.52 to 0.64 per eV per atom."]}, "run_times": {"this_property": ["r²SCAN single point with electric field gradients, 2 runs (2 atoms): 10 s (7,406 k-points) and 23 s (20,480 k-points) on 4 vCPUs (AMD EPYC)."]}}